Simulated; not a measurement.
{"formula": "Na3PaPu2Te6", "space_group": "C2/m", "property": "band gap", "method": {"name": "HSE06, without phonons or spin–orbit coupling", "program": "dft", "known_error": "We have no test on such magnets, and in our tests on four magnetic dioxides of actinides HSE06 missed the measured gap by 0.3 eV on average."}, "notes": ["The least direct gap is taken within one spin.", "HSE06 with spin–orbit coupling isn't set up here for magnets.", "Spin–orbit coupling, which is left out, splits a partly filled f shell, and may change this gap markedly.", "Coordinates of k are in the reciprocal axes of the conventional cell.", "The remaining notes are on the crystal's structure and ground state.", "Few compounds of Pa have been made, so a missing competing phase is likelier than usual.", "A partly filled 5f shell has several states in r²SCAN, and a calculation can end in one that is up to 0.1 eV per atom above the lowest, with another gap and another ranking of the magnetic orders. In our tests, r²SCAN's volumes for metals with moments on uranium, plutonium or americium ran from 6% too small to 15% too large.", "DFT can miss strong correlation in the 5f bands of protactinium and plutonium, so the real states at the Fermi level may be quite different.", "r²SCAN+rVV10 can give a metal moments that are too large, or that the real one lacks, and can choose the wrong order."], "caution": "Some of these results are doubtful; see the notes after them.", "structure": {"cell": {"a": 7.8, "b": 13.552, "c": 7.834, "beta": 109.5}, "sites": [["Na", "2a", 0, 0, 0], ["Na", "4g", 0, 0.3316, 0], ["Pa", "2d", 0, 0.5, 0.5], ["Pu", "4h", 0, 0.1669, 0.5], ["Te", "4i", 0.2532, 0, 0.7398], ["Te", "8j", 0.2432, 0.337, 0.7412]], "relaxed_in": "r²SCAN+rVV10", "starting_structure": "a calculated one from the Alexandria database"}, "values": {"band_gap_eV": 0.36, "gap_type": "indirect", "valence_top_at": "Γ", "conduction_bottom_at": "zone-boundary point k = (0.5, 0.5, −0.5)", "least_direct_gap_eV": 0.41, "least_direct_gap_at": "zone-boundary point k = (0.5, 0.5, −0.5)", "band_gap_with_spin_orbit_eV": null}, "ground_state": {"method": "r²SCAN+rVV10", "program": "dft", "energy_above_hull_meV_per_atom": 0, "band_gap_eV": 0.0, "band_gap_with_spin_orbit_eV": 0.0, "magnetic_order": "ferromagnetic"}, "notes_on_the_results": {"notes": ["Both edges belong to the majority spin.", "HSE06's state is the lower of two that were found with the d or f orbitals filled differently, by 17 meV per atom.", "The remaining notes are on the crystal's structure and ground state.", "The ground state's moments on protactinium and plutonium are the spins alone, without the orbital moments that spin–orbit coupling brings. The real moments on protactinium and plutonium, and their order, may be quite different, and in many such metals they vanish."]}, "run_times": {"this_property": ["HSE06 single point with band energies (12 atoms, 36 k-points, bands at 10 k-points, spin-polarised): 68 min on 16 vCPUs (Intel Xeon).", "HSE06 single point with band energies, 2 runs (12 atoms, 36 k-points, spin-polarised): 22 min (bands at 10 k-points) and 26 min (bands at 7 k-points) on 32 vCPUs (Intel Xeon).", "PBEsol+U single point, 2 runs (12 atoms, 8 k-points, spin-polarised): 32 s to 5.3 min each on 4 vCPUs (Intel Xeon).", "PBEsol+U search for the lowest filling of the orbitals (12 atoms, 8 k-points, spin-polarised, light settings): 11 min on 4 vCPUs (Intel Xeon).", "Together these used 45 vCPU-hours."]}}